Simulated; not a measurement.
{"formula": "Cu3VO4", "space_group": "I-42m", "property": "pair of antisites", "of": {"defect": "Cu and V on each other's sites", "charge": 0}, "method": {"name": "r²SCAN supercell, relaxed in a fixed cell", "program": "dft", "known_error": "It wasn't checked against measurement; in seven tests a larger cell changed it by up to 0.34 eV, and may change it by more where the two atoms aren't neighbours or leave their sites."}, "notes": ["Only the neutral defect was calculated, though in a crystal with a gap a charged one may cost less.", "An element's sites are numbered in the order in which the structure lists them.", "The remaining notes are on the crystal's structure and ground state.", "A real form can lie above another if it is made at high pressure or temperature. DFT can also misrank two forms, as r²SCAN puts rutile above anatase, and hcp Co above bcc.", "r²SCAN binds monovalent Cu in oxides too weakly against divalent Cu and the metal, by about 0.1 eV for each Cu atom in our test against measurement. So it makes Cu₂O unstable against CuO and Cu, though the real one is stable.", "r²SCAN puts Cu's and Ag's filled d levels too high, so such a compound's gap is typically 0.8 to 1.5 eV too narrow, and can close."], "caution": "The crystal's structure or ground state is in some doubt; see the notes after the results.", "structure": {"cell": {"a": 4.535, "c": 8.928}, "sites": [["Cu", "2a", 0, 0, 0], ["Cu", "4d", 0, 0.5, 0.25], ["V", "2b", 0, 0, 0.5], ["O", "8i", 0.2242, 0.2242, 0.3866]], "relaxed_in": "r²SCAN", "starting_structure": "a calculated one from the Materials Project"}, "values": {"energy_to_exchange_two_nearby_atoms_eV": null}, "ground_state": {"method": "r²SCAN", "program": "dft", "energy_above_hull_meV_per_atom": 53, "magnetic_order": "none"}, "notes_on_the_results": {"notes": ["Its energy isn't settled. Of the 21 atoms over 5.1 Å away, it moves 1 by more than the 0.5 Å that is allowed. The largest such move is Cu's 0.52 Å, so the supercell may be too small for it, or the crystal unstable. The crystal itself has a lower form, into which the defect lets it relax. With both atoms back on their own sites, the supercell of 80 atoms relaxes to 11 meV per atom under the crystal, or 0.90 eV in all. There Cu has moved furthest, by 0.58 Å, and to within 0.1 Å the space group is P1. In a supercell of 80 atoms that repeats every 10.0 Å, the calculation gave 2.52 eV for the exchange of Cu2–V (3.18 Å). The swap is set against the supercell relaxed without it, which lies 0.90 eV under the undistorted crystal. The cell's net moment changed by 2.00 μB. A lone swap's energy in this crystal may be very different, so nothing here counts as a value. A learned potential (PET-OMat) finds the crystal itself ready to distort, as DFT does, so DFT started from the undistorted crystal. Other minima weren't looked for, and one may be lower.", "The remaining notes are on the crystal's structure and ground state.", "Another structure of this formula, one built by analogy with a form of Ag₃VO₄, in space group C2/c, lies 24 meV per atom below the crystal."]}, "run_times": {"this_property": ["The learned potential PET-OMat, relaxations of a supercell with an antisite pair (80 atoms, 2 defect positions): 2.2 min on 16 vCPUs (AMD EPYC).", "r²SCAN relaxation in a fixed cell, 6 runs (80 atoms, 18 k-points): from 3.4 min (spin-polarised, 3 steps) to 5.6 min (14 steps) on 16 vCPUs (AMD EPYC), summing to 28 min.", "r²SCAN single point, 7 runs (80 atoms): from 2.0 min (18 k-points, spin-polarised) to 6.8 min (48 k-points, spin-polarised) on 16 vCPUs (AMD EPYC), summing to 24 min.", "r²SCAN single point, 2 runs (8 atoms): 17 s (180 k-points) and 33 s (480 k-points) on 4 vCPUs (AMD EPYC).", "Together these used 14 vCPU-hours.", "Its runs, timed or not, include those on the perfect crystal."]}}